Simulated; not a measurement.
{"formula": "Cr3Co3B4", "space_group": "Amm2", "property": "magnetocrystalline anisotropy and orbital moments", "method": {"name": "r²SCAN with spin–orbit coupling, in the projected form, by second variation, summed by tetrahedra, without the spins' canting", "program": "dft", "known_error": "On 20 ferromagnetic metals in our tests, given their measured structures and orders, it had the measured easy direction for 16 and the anisotropy constant within a factor of two for 10, but another order can reverse its sign. r²SCAN has no unique form for spins that can tilt. On 60 random magnets with small cells, in the DFT code but with smearing, older PAW data and coarser k-meshes, the spin–orbit part in its multicollinear form, which we trust less, differed from the projected form's by a median of 21%, and had the other sign for 6."}, "notes": ["The anisotropy field is 2K/M, the magnetic hardness is √(K/μ₀M²), and the bound on the energy product is for a coercivity as large as that field.", "The anisotropy is for 0 K, and includes the dipolar energy. We haven't tested the orbital moments against measurements.", "The remaining notes are on the crystal's structure and ground state.", "r²SCAN puts the magnetic metals Cr, Fe and Co too low in energy beside many of their compounds, so one that has been made can seem unstable, most of all where that element is among its competing phases.", "r²SCAN can give a metal moments that are too large, or that the real one lacks, and can choose the wrong order."], "caution": "The crystal's structure or ground state is in some doubt; see the notes after the results.", "values": {"anisotropy_constant_MJ_per_m3": 0.18, "anisotropy_energy_meV_per_magnetic_atom": 0.02, "easy_axis": "b", "hard_axis": "c", "direction_is_clear_of_the_k_point_error": true, "anisotropy_field_T": 1.3, "magnetic_hardness_parameter": 1.36, "bound_on_the_energy_product_kJ_per_m3": 25, "spin_magnetisation_T": 0.35, "orbital_moments_μB": {"spins along b": {"Cr1": -0.005, "Cr2": 0.001, "Co1": 0.009, "Co2": 0.018}, "spins along a": {"Cr1": -0.001, "Cr2": 0.005, "Co1": 0.022, "Co2": 0.015}}}, "structure": {"cell": {"a": 3.16, "b": 7.512, "c": 7.336}, "sites": [["Cr", "2a", 0, 0, 0], ["Cr", "4d", 0, 0.1769, 0.3301], ["Co", "2a", 0, 0, 0.6504], ["Co", "4e", 0.5, 0.2476, 0.0781], ["B", "2b", 0.5, 0, 0.2115], ["B", "2b", 0.5, 0, 0.4587], ["B", "4e", 0.5, 0.1177, 0.8223]], "relaxed_in": "r²SCAN", "starting_structure": "a calculated one, made by putting other elements into a structure from the Materials Project or the Crystallography Open Database and relaxing it with the learned potential PET-OMat"}, "ground_state": {"method": "r²SCAN", "program": "dft", "energy_above_hull_meV_per_atom": 60, "magnetic_order": "ferrimagnetic", "kind_of_order_is_decided_in_this_method": false}, "notes_on_the_results": {"notes": ["In the calculated order, spins are parallel out to 2.48 Å, and opposed in all of the Co2–Cr1 pairs at 2.51 Å and in none of the Cr2–Cr2 pairs at 2.66 Å. An element's sites are numbered as they come in the structure. The real crystal's pattern can be another.", "Spin–orbit coupling is added to the collinear state by second variation. In r²SCAN the spin moments within atomic spheres are Cr1 −1.75, Cr2 1.72, Co1 −0.09, Co2 0.55, B1 −0.04, B2 −0.07 μB. The magnetic atoms are taken to be those of Cr1, Cr2 and Co2.", "The easiest direction is b. Spins along a cost 0.0199 meV per magnetic atom more, and along c, the hardest, 0.0222. The barrier between the first two is K = 0.183 MJ/m³, to within about 0.069 from the k-points and how they are summed.", "In meV per magnetic atom, the energy along a less that along b is made of +0.0360 from spin–orbit coupling in second variation with smearing, +0.0035 from removing the smearing and −0.0195 from the dipolar fields between the atoms (without a sample's shape). Half the change in each element's spin–orbit energy is Cr +0.0361, Co −0.0012, B +0.0000. That splits what two elements cause together equally between them, and would add up to the first part if second order were exact.", "Orbital moments are means over a site's atoms, projected on orthogonalised (Löwdin) atomic orbitals, in second variation, and positive where parallel to the atom's spin.", "The dipolar part is summed over the spin density of the run without spin–orbit coupling. It leaves out each atom's field on itself, taking an atom to be all the points that lie nearest to it. With touching spheres as the atoms, it would be −0.0181 meV per magnetic atom, in place of −0.0195.", "In its projected form, r²SCAN sees the spin density only along the direction that is being tested, so a tilt of the spins away from that direction has no exchange field. Symmetry lets the spins cant when they lie along some of these directions. The projected form leaves out the energy of that canting, which can exceed the whole anisotropy, and reverse its sign.", "The finest k-mesh has 3,456 points. The directions' energies are summed on it by tetrahedra, which have no smearing but converge more slowly with the k-mesh. The density, the spin and orbital moments and the elements' shares have a Gaussian smearing of 0.1 eV. The PAW data and the cutoff, of 561 eV, are the defaults of the DFT code.", "The remaining notes are on the crystal's structure and ground state.", "The magnetic order is undecided, since the lowest states are too close to rank with confidence."]}, "run_times": {"this_property": ["r²SCAN single point (10 atoms, 432 k-points, spin-polarised): 47 s on 4 vCPUs (Intel Xeon).", "NumPy and SciPy, dipolar sum over the spin density: 6 s on 4 vCPUs (Intel Xeon).", "r²SCAN single point with force-theorem magnetic anisotropy, continued from the converged state (10 atoms, 432 k-points, 3,456-point k-mesh for the non-self-consistent bands, spin-polarised): 7.3 min on 4 vCPUs (Intel Xeon).", "Together these used 33 vCPU-minutes."]}}